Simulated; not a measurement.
{"material": "P-3m1 Ta₂C(10-10) on Ccce AuSn₄(001)", "family": "joints between two conductors", "design": {"substrate": "AuSn4", "film": "Ta2C", "fit": 1}, "method": "One abrupt interface between two stoichiometric slabs in vacuum, at 0 K, with the film strained to the substrate. Indices are on the axes of each space group's standard setting. Each crystal was relaxed beforehand in r²SCAN+rVV10 in VASP. The learned potential PET-MAD ranked its faces and endings, and with D3 chose the arrangement, and but for magnetic metals and some other magnets set the film's thinning and inner displacements and each slab's far face, which DFT holds as they are. r²SCAN+rVV10 in our DFT code (PAW, 480 eV, dipole correction) relaxed up to 6 Å on each side of the interface, and the same atoms of each slab alone, for up to three pairs of endings. The values are those of the pair with the highest work of separation less the cost of its two cuts, which is the potential's less what the bare slabs gain in DFT.", "check_against_measurements": {"summary": "The works were compared with published values for 30 pairs. The 6 pairs of solid elements, whose values rest on estimated surface energies, were 0.27 J/m² off (root mean square), but the 24 of a metal on a carbide, nitride or boride, mostly measured as liquid drops and then raised by 28% (the median by which the solid metals' calculated surface energies exceed their liquids' measured surface tensions), were 1.3 J/m² too high on average, and their differences hardly beat predicting none (1.15 against 1.26 J/m²). The work functions of 41 faces, nearly all of elements, were 0.31 eV off, and 0.11 eV too low on average. Works between other compounds, and the distance, are unchecked. About a fifth of the library was added after this comparison: most of its magnets, ordered alloys and semimetals, every crystal of over 24 atoms, and those with Pr, Nd or a noble gas.", "properties": {"work of separation": {"bar": "missed, with an error in a change of 1.18 J/m², against a bar of 0.45 and 1.44 for predicting no change", "least_change_taken_as_resolved": "1.45 J/m²"}, "contact potential": {"bar": "missed, with an error in a change of 0.41 eV, against a bar of 0.30 and 0.82 for predicting no change", "least_change_taken_as_resolved": "0.45 eV"}}}, "warnings": ["Nothing tests how far the two crystals would react in time, or whether this interface could be grown. Other faces, endings or oxygen contents can give very different values."], "caution": "Some of these results are doubtful; see the notes after them.", "substrate": {"formula": "AuSn4", "space_group": "Ccce", "lattice_lengths_A": [6.533, 11.803, 6.516], "face": "(001)", "cells_in_the_ending": 1, "outer_planes_before_relaxing": "Sn₂, Au at 1.1 Å, Sn₂ at 2.2 Å", "on_the_relaxed_bare_face": "each element's outermost atom lies at a depth of 0.0 Å for Sn and 1.4 Å for Au", "bare_work_function_eV": 4.35}, "film": {"formula": "Ta2C", "space_group": "P-3m1", "lattice_lengths_A": [3.103, 3.103, 4.935], "face": "(10-10)", "cells_in_the_ending": 1, "outer_planes_before_relaxing": "Ta, C at 0.9 Å, Ta at 1.8 Å, Ta at 2.7 Å", "on_the_relaxed_bare_face": "each element's outermost atom lies at a depth of 0.0 Å for Ta and 0.6 Å for C", "note": "The lattice lengths are the unstrained crystal's, and the bare levels the strained film's.", "bare_work_function_eV": 3.92}, "fit": "8 cells of Ta₂C(10-10) on 3 of AuSn₄(001), with [1-213] along [310], in 115.7 Å² and 180 atoms; the film is strained by −0.7% and −4.9% in the plane and +1.8% along its normal", "values": {"work_of_separation_J_per_m2": 3.03, "shortest_distance_across_A": 2.36, "contact_potential_eV": -0.43}, "standard_errors": {}, "definitions": {"work_of_separation_J_per_m2": "The energy to part the interface into two relaxed slabs, with the film still strained.", "shortest_distance_across_A": "The shortest distance between an atom of the substrate and one of the film.", "contact_potential_eV": "The film's work function less the substrate's, on the bare faces that join."}, "search": ["the learned potential PET-MAD, with D3's dispersion, relaxed 30 placings of 3 pairs of endings, and has a work of separation of 3.13 J/m² for this one", "AuSn₄ ends, before relaxing and in one cell of its face, in Sn₂, Au at 1.1 Å, Sn₂ at 2.2 Å", "Ta₂C ends, before relaxing and in one cell of its face, in Ta, C at 0.9 Å, Ta at 1.8 Å, Ta at 2.7 Å"], "other_endings": ["in the same DFT with Ta₂C ending in Ta, Ta at 0.9 Å, C at 1.8 Å, Ta at 2.7 Å, which ranks 0.32 J/m² behind: contact potential −0.03 eV and work of separation 3.13 J/m², with a bare work function of 4.32 eV for Ta₂C and Ta–Sn nearest across (its joined cell's furthest atom, of Sn, moved 2.07 Å; less sure, for a rearranged joined cell)"], "bonding": "shortest distance across 2.36 Å (C–Sn, the film's atom first); contacts within 1.17 times their covalent radii and 0.7 Å of both atoms' shortest: C–Sn 3.5 per nm² at 2.36–2.47 Å, Ta–Au 5.2 per nm² at 2.75–2.92 Å, Ta–Sn 23.3 per nm² at 2.86–3.38 Å", "structure": {"cell_A": [[9.799, 5.901, 0.0], [-9.799, 5.901, 0.0], [0.0, 0.0, 40.32]], "symbols": "Sn Sn Au Sn Sn Sn Sn Au Sn Sn Sn Sn Au Sn Sn Sn Sn Au Sn Sn Sn Sn Au Sn Sn Sn Sn Au Sn Sn Sn Sn Au Sn Sn Sn Sn Au Sn Sn Sn Sn Au Sn Sn Sn Sn Au Sn Sn Sn Sn Au Sn Sn Sn Sn Au Sn Sn Ta C Ta Ta C Ta Ta C Ta Ta C Ta Ta C Ta Ta C Ta Ta C Ta Ta C Ta Ta C Ta Ta C Ta Ta C Ta Ta C Ta Ta C Ta Ta C Ta Ta C Ta Ta C Ta Ta C Ta Ta C Ta Ta C Ta Ta C Ta Ta C Ta Ta C Ta Ta C Ta Ta C Ta Ta C Ta Ta C Ta Ta C Ta Ta C Ta Ta C Ta Ta C Ta Ta C Ta Ta C Ta Ta C Ta Ta C Ta Ta C Ta Ta C Ta Ta C Ta Ta C Ta Ta C Ta Ta C Ta", "substrate_atoms": 60, "positions_from_the_learned_potential_A": [[2.02, 7.29, 7.32], [1.27, 10.41, 7.33], [0.0, 5.91, 8.54], [-2.24, 7.46, 9.24], [-4.28, 4.35, 9.24], [1.18, 7.48, 10.51], [2.09, 10.23, 10.5], [-3.27, 5.9, 11.52], [-1.07, 7.45, 12.59], [-5.46, 4.36, 12.59], [2.2, 7.45, 13.69], [1.07, 10.26, 13.69], [-0.02, 5.93, 14.65], [-2.4, 7.0, 15.75], [-4.36, 4.16, 15.96], [0.7, 7.65, 16.72], [2.92, 9.11, 17.95], [-2.09, 6.15, 18.25], [1.03, 6.34, 19.37], [-3.93, 3.48, 19.35], [-4.52, 7.29, 7.32], [4.53, 4.51, 7.33], [-6.53, 5.91, 8.54], [1.02, 1.56, 9.24], [-1.02, 10.26, 9.24], [-5.36, 7.48, 10.51], [5.36, 4.33, 10.5], [-0.0, 0.0, 11.52], [2.2, 1.55, 12.59], [-2.2, 10.26, 12.59], [-4.33, 7.45, 13.69], [4.33, 4.36, 13.69], [-6.43, 5.84, 14.71], [1.06, 0.87, 15.92], [-1.36, 9.84, 15.42], [-6.0, 6.23, 17.64], [3.75, 3.46, 17.46], [-1.23, 9.18, 18.07], [-8.75, 5.88, 19.3], [-3.81, 8.77, 19.3], [-1.25, 1.39, 7.32], [-2.0, 4.51, 7.33], [6.54, 5.91, 8.54], [4.29, 7.46, 9.24], [2.25, 4.35, 9.24], [-2.09, 1.58, 10.51], [-1.17, 4.33, 10.5], [3.27, 5.9, 11.52], [5.46, 7.45, 12.59], [1.07, 4.36, 12.59], [-1.07, 1.55, 13.69], [-2.2, 4.36, 13.69], [6.59, 5.9, 14.72], [4.42, 7.25, 15.68], [1.11, 3.8, 15.97], [8.35, 6.18, 17.53], [-1.49, 3.45, 17.57], [3.55, 6.19, 17.99], [5.93, 6.18, 19.37], [1.09, 3.19, 19.26], [1.19, 10.57, 33.0], [-0.07, 0.24, 32.36], [-6.24, 4.67, 31.45], [-8.67, 6.15, 30.41], [-0.18, 10.57, 29.58], [3.46, 9.1, 28.67], [1.06, 10.57, 27.73], [-0.2, 0.25, 26.82], [-6.36, 4.69, 25.9], [-8.75, 6.16, 24.97], [-0.21, 10.59, 24.05], [3.38, 9.12, 23.22], [0.99, 10.57, 22.17], [-0.3, 0.27, 21.36], [-6.4, 4.7, 20.47], [-3.71, 7.62, 33.0], [4.83, 3.19, 32.36], [-1.35, 7.62, 31.45], [-3.77, 9.1, 30.41], [-5.08, 7.62, 29.58], [-1.44, 6.15, 28.67], [-3.84, 7.62, 27.73], [4.7, 3.2, 26.82], [-1.46, 7.64, 25.9], [-3.85, 9.1, 24.97], [-5.12, 7.64, 24.05], [-1.52, 6.16, 23.22], [-3.92, 7.62, 22.17], [4.59, 3.2, 21.36], [-1.49, 7.65, 20.53], [1.19, 7.62, 33.0], [-0.07, 9.1, 32.36], [3.55, 7.62, 31.45], [1.13, 9.1, 30.41], [-0.18, 7.62, 29.58], [3.46, 6.15, 28.67], [1.06, 7.62, 27.73], [-0.2, 9.11, 26.82], [3.44, 7.64, 25.9], [1.05, 9.11, 24.98], [-0.22, 7.64, 24.06], [3.39, 6.16, 23.22], [0.98, 7.65, 22.19], [-0.29, 9.12, 21.34], [3.4, 7.66, 20.53], [6.09, 7.62, 33.0], [-4.97, 3.19, 32.36], [-1.35, 1.72, 31.45], [-3.77, 3.2, 30.41], [4.71, 7.62, 29.58], [8.36, 6.15, 28.67], [5.96, 7.62, 27.73], [-5.1, 3.2, 26.82], [-1.46, 1.74, 25.9], [-3.85, 3.21, 24.98], [4.69, 7.64, 24.06], [8.29, 6.16, 23.2], [5.91, 7.64, 22.2], [-5.2, 3.22, 21.41], [-1.44, 1.74, 20.37], [-3.71, 4.67, 33.0], [-4.97, 6.14, 32.36], [-1.35, 4.67, 31.45], [-3.77, 6.15, 30.41], [-5.08, 4.67, 29.58], [-1.44, 3.2, 28.67], [-3.84, 4.67, 27.73], [-5.1, 6.16, 26.82], [-1.46, 4.69, 25.9], [-3.85, 6.16, 24.98], [-5.11, 4.69, 24.06], [-1.5, 3.2, 23.2], [-3.92, 4.71, 22.19], [-5.19, 6.17, 21.31], [-1.49, 4.67, 20.5], [1.19, 4.67, 33.0], [-0.07, 6.14, 32.36], [3.55, 4.67, 31.45], [1.13, 6.15, 30.41], [-0.18, 4.67, 29.58], [3.46, 3.2, 28.67], [1.06, 4.67, 27.73], [-0.2, 6.16, 26.82], [3.44, 4.69, 25.9], [1.05, 6.16, 24.98], [-0.21, 4.68, 24.06], [3.39, 3.21, 23.2], [0.99, 4.69, 22.2], [-0.31, 6.15, 21.4], [3.41, 4.67, 20.45], [6.09, 4.67, 33.0], [4.83, 6.14, 32.36], [-1.35, 10.57, 31.45], [6.03, 6.15, 30.41], [4.71, 4.67, 29.58], [-1.44, 9.1, 28.67], [5.96, 4.67, 27.73], [4.7, 6.16, 26.82], [-1.46, 10.59, 25.9], [5.95, 6.15, 24.98], [4.68, 4.68, 24.06], [-1.51, 9.12, 23.22], [5.88, 4.67, 22.19], [4.59, 6.16, 21.38], [-1.5, 10.59, 20.47], [1.19, 1.72, 33.0], [-0.07, 3.19, 32.36], [-6.24, 7.62, 31.45], [1.13, 3.2, 30.41], [-0.18, 1.72, 29.58], [-6.34, 6.15, 28.67], [1.06, 1.72, 27.73], [-0.2, 3.2, 26.82], [-6.36, 7.64, 25.9], [1.05, 3.2, 24.98], [-0.21, 1.73, 24.05], [-6.41, 6.16, 23.2], [1.0, 1.73, 22.18], [-0.28, 3.2, 21.37], [-6.38, 7.62, 20.4]], "relaxed_positions_A": [[2.02, 7.29, 7.32], [1.27, 10.41, 7.33], [0.0, 5.91, 8.54], [-2.24, 7.46, 9.24], [-4.28, 4.35, 9.24], [1.18, 7.48, 10.51], [2.09, 10.23, 10.5], [-3.27, 5.9, 11.52], [-1.07, 7.45, 12.59], [-5.46, 4.36, 12.59], [2.2, 7.45, 13.69], [1.07, 10.26, 13.69], [-0.08, 5.92, 14.68], [-2.41, 7.15, 15.85], [-4.39, 4.31, 15.89], [0.53, 7.72, 16.71], [2.69, 9.17, 17.92], [-3.0, 6.04, 18.26], [0.72, 6.38, 19.35], [-4.18, 3.49, 19.37], [-4.52, 7.29, 7.32], [4.53, 4.51, 7.33], [-6.53, 5.91, 8.54], [1.02, 1.56, 9.24], [-1.02, 10.26, 9.24], [-5.36, 7.48, 10.51], [5.36, 4.33, 10.5], [-0.0, 0.0, 11.52], [2.2, 1.55, 12.59], [-2.2, 10.26, 12.59], [-4.33, 7.45, 13.69], [4.33, 4.36, 13.69], [-6.5, 5.9, 14.7], [0.93, 0.85, 15.96], [-1.31, 9.98, 15.43], [-6.02, 6.37, 17.68], [4.0, 3.88, 16.65], [-1.66, 9.19, 18.02], [-9.06, 5.89, 19.27], [-4.25, 8.7, 19.2], [-1.25, 1.39, 7.32], [-2.0, 4.51, 7.33], [6.54, 5.91, 8.54], [4.29, 7.46, 9.24], [2.25, 4.35, 9.24], [-2.09, 1.58, 10.51], [-1.17, 4.33, 10.5], [3.27, 5.9, 11.52], [5.46, 7.45, 12.59], [1.07, 4.36, 12.59], [-1.07, 1.55, 13.69], [-2.2, 4.36, 13.69], [6.52, 5.97, 14.72], [4.38, 7.39, 15.77], [1.12, 3.8, 15.98], [7.98, 6.27, 17.45], [-1.6, 3.52, 17.49], [3.3, 6.2, 17.99], [5.62, 6.12, 19.44], [0.85, 3.21, 19.27], [0.92, 10.56, 32.98], [-0.34, 0.23, 32.34], [-6.51, 4.66, 31.43], [-8.94, 6.14, 30.38], [-0.45, 10.57, 29.56], [3.19, 9.09, 28.65], [0.8, 10.56, 27.71], [-0.47, 0.25, 26.8], [-6.63, 4.68, 25.88], [-9.05, 6.15, 24.92], [-0.51, 10.58, 24.01], [3.07, 9.11, 23.18], [0.66, 10.57, 22.12], [-0.64, 0.25, 21.3], [-6.71, 4.68, 20.42], [-3.98, 7.61, 32.98], [4.56, 3.19, 32.34], [-1.61, 7.61, 31.43], [-4.04, 9.09, 30.38], [-5.35, 7.61, 29.56], [-1.71, 6.14, 28.65], [-4.1, 7.61, 27.71], [4.43, 3.2, 26.8], [-1.73, 7.63, 25.88], [-4.15, 9.1, 24.93], [-5.41, 7.63, 24.02], [-1.83, 6.15, 23.17], [-4.23, 7.63, 22.12], [4.25, 3.2, 21.32], [-1.83, 7.61, 20.42], [0.92, 7.61, 32.98], [-0.34, 9.09, 32.34], [3.29, 7.61, 31.43], [0.86, 9.09, 30.38], [-0.45, 7.61, 29.56], [3.19, 6.14, 28.65], [0.8, 7.61, 27.71], [-0.47, 9.1, 26.8], [3.17, 7.63, 25.88], [0.75, 9.1, 24.92], [-0.52, 7.63, 24.02], [3.07, 6.15, 23.2], [0.66, 7.64, 22.12], [-0.63, 9.1, 21.28], [3.08, 7.66, 20.48], [5.82, 7.61, 32.98], [-5.24, 3.19, 32.34], [-1.61, 1.71, 31.43], [-4.04, 3.19, 30.38], [4.45, 7.61, 29.56], [8.09, 6.14, 28.65], [5.69, 7.61, 27.71], [-5.37, 3.2, 26.8], [-1.73, 1.73, 25.88], [-4.15, 3.21, 24.94], [4.38, 7.63, 24.04], [7.98, 6.15, 23.17], [5.57, 7.63, 22.18], [-5.52, 3.21, 21.38], [-1.82, 1.75, 20.36], [-3.98, 4.66, 32.98], [-5.24, 6.14, 32.34], [-1.61, 4.66, 31.43], [-4.04, 6.14, 30.38], [-5.35, 4.66, 29.56], [-1.71, 3.19, 28.65], [-4.1, 4.66, 27.71], [-5.37, 6.15, 26.8], [-1.73, 4.68, 25.88], [-4.15, 6.16, 24.93], [-5.41, 4.68, 24.03], [-1.82, 3.19, 23.18], [-4.23, 4.7, 22.15], [-5.5, 6.15, 21.29], [-1.82, 4.69, 20.44], [0.92, 4.66, 32.98], [-0.34, 6.14, 32.34], [3.29, 4.66, 31.43], [0.86, 6.14, 30.38], [-0.45, 4.66, 29.56], [3.19, 3.19, 28.65], [0.8, 4.66, 27.71], [-0.47, 6.15, 26.8], [3.17, 4.68, 25.88], [0.74, 6.15, 24.93], [-0.52, 4.68, 24.03], [3.07, 3.2, 23.19], [0.66, 4.67, 22.16], [-0.64, 6.14, 21.36], [3.05, 4.69, 20.48], [5.82, 4.66, 32.98], [4.56, 6.14, 32.34], [-1.61, 10.56, 31.43], [5.76, 6.14, 30.38], [4.45, 4.66, 29.56], [-1.71, 9.09, 28.65], [5.69, 4.66, 27.71], [4.43, 6.15, 26.8], [-1.73, 10.58, 25.88], [5.65, 6.15, 24.94], [4.38, 4.67, 24.03], [-1.82, 9.11, 23.17], [5.55, 4.66, 22.16], [4.26, 6.16, 21.37], [-1.83, 10.56, 20.4], [0.92, 1.71, 32.98], [-0.34, 3.19, 32.34], [-6.51, 7.61, 31.43], [0.86, 3.19, 30.38], [-0.45, 1.71, 29.56], [-6.61, 6.14, 28.65], [0.8, 1.71, 27.71], [-0.47, 3.2, 26.8], [-6.63, 7.63, 25.88], [0.75, 3.2, 24.93], [-0.52, 1.72, 24.02], [-6.71, 6.16, 23.17], [0.65, 1.72, 22.14], [-0.62, 3.2, 21.31], [-6.75, 7.59, 20.44]], "largest_force_eV_per_A": 0.062}, "notes_on_the_results": {"warnings": ["The joined cell has rearranged, moving an atom of Au in AuSn₄ by 3.1 Å, and another search could end elsewhere.", "In the joined cell, through much of the slab of AuSn₄, some distances between neighbours have changed by about 0.5 Å beyond any strain, so it may no longer have the structure that is named."]}, "run_times": ["structure search with the learned potential PET-MAD and D3 (180 atoms): 292 s on 16 vCPUs (Intel Xeon).", "r²SCAN+rVV10 relaxation of a slab in our DFT code, 6 runs (60 to 180 atoms): 102 to 2,387 s each on 16 vCPUs (Intel Xeon).", "r²SCAN+rVV10 single point of a slab in our DFT code, 2 runs (180 atoms): 377 to 413 s each on 60 vCPUs (AMD EPYC, Intel Xeon).", "r²SCAN+rVV10 single point of a slab in our DFT code, 3 runs (60 to 120 atoms): 127 to 183 s each on 16 vCPUs (Intel Xeon)."]}